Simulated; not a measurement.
{"formula": "MgZr2Al2", "space_group": "P4/mbm", "property": "electric field gradients and quadrupole couplings", "method": {"name": "r²SCAN", "program": "dft", "known_error": "In our tests on 74 crystals, 83 quadrupole couplings of various elements lay typically 10% from the measured ones, and within 25% four times in five, though small ones can be far off."}, "notes": ["The gradients are for atoms at rest. Vzz is the tensor's principal value of largest size. A coupling is the size of eQVzz/h, for the isotope's tabulated quadrupole moment Q (Stone, IAEA, INDC(NDS)-0833, 2021)."], "caution": "Some of these results are doubtful; see the notes after them.", "structure": {"cell": {"a": 7.313, "c": 3.775}, "sites": [["Mg", "2a", 0, 0, 0], ["Zr", "4h", 0.176, 0.676, 0.5], ["Al", "4g", 0.3782, 0.8782, 0]], "relaxed_in": "r²SCAN", "starting_structure": "a calculated one from the Alexandria database"}, "values": {"sites": {"Mg": {"Vzz_1e21_V_per_m2": 0.73, "asymmetry": 0.0, "isotope": "25Mg", "quadrupole_coupling_size_MHz": 3.5, "highest_NQR_line_MHz": 1.05}, "Zr": {"Vzz_1e21_V_per_m2": 8.21, "asymmetry": 0.2, "isotope": "91Zr", "quadrupole_coupling_size_MHz": 34.9, "highest_NQR_line_MHz": 10.4}, "Al": {"Vzz_1e21_V_per_m2": 0.26, "asymmetry": 0.62, "Vzz_axis": "at right angles to c", "isotope": "27Al", "quadrupole_coupling_size_MHz": 0.924, "highest_NQR_line_MHz": 0.26}}}, "ground_state": {"method": "r²SCAN", "program": "dft", "energy_above_hull_meV_per_atom": 77, "magnetic_order": "none"}, "notes_on_the_results": {"notes": ["By Löwdin's projections, Al's p orbital along the axis of Vzz holds 1.00 electrons, and the two across it 0.86 each on average. These counts move charge from anions to cations, so they compare only between sites with like neighbours, and to about 0.03 electron. In our tests an imbalance of under 0.2 electron followed the gradient poorly.", "At Mg and Zr, a coarser mesh of k-points may change the gradient by up to a quarter, or by 0.04 × 10²¹ V/m² where it is small."]}, "run_times": {"this_property": ["r²SCAN single point with electric field gradients (10 atoms, 1,920 k-points): 9 s on 16 vCPUs (AMD EPYC).", "r²SCAN single point with electric field gradients (10 atoms, 864 k-points): 17 s on 4 vCPUs (AMD EPYC).", "r²SCAN single point (10 atoms, 448 k-points): 22 s on 4 vCPUs (AMD EPYC).", "Together these used 5.0 vCPU-minutes."]}}